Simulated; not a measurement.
{"formula": "Mg(OH)2", "space_group": "P-3m1", "property": "the electronic and static permittivities, Born charges and optical vibrations at Γ", "method": {"name": "the dielectric response, starting from the crystal as relaxed in LDA", "program": "our DFT code", "run_in": "LDA", "as_run": ["Our DFT code calculated the response to a field and the vibrations at Γ by perturbation theory in LDA, for the relaxed crystal."], "by_quantity": ["birefringence: LDA, of the electrons alone, at long wavelengths; in size", "refractive index: LDA, of the electrons alone, at long wavelengths"], "in_general": "Perturbation theory gives the electronic permittivity and, except in most magnets, the Born charges. Where it can't take the ground state's functional, another stands in. Harmonic vibrations give the ions' part. Against measurements, r²SCAN's electronic permittivity was typically 5% off (HSE06's 2%), at worst 31% high or 66% low, and the top frequency 3%. Across 120 crystals, r²SCAN's static permittivity was typically 4% off below 20, and 21% above. Our DFT code gives the electrons' response and force constants. A repeat uses VASP. Our own scripts take slopes where runs give only forces or Berry phases, impose symmetry and sum rules, find the modes, and apply Gonze and Lee's formulas."}, "notes": ["Our DFT code calculated the response to a field and the vibrations at Γ by perturbation theory in LDA, for the relaxed crystal."], "structure": {"cell": {"a": 3.099, "c": 4.442}, "sites": [["Mg", "1a", 0, 0, 0], ["O", "2d", "1/3", "2/3", 0.2325], ["H", "2d", "1/3", "2/3", 0.4524]], "relaxed_in": "LDA", "starting_structure": "a measured one from the Crystallography Open Database"}, "values": {"electronic_permittivity": 2.78, "static_permittivity": 9.8, "refractive_index": 1.668, "birefringence": 0.009, "lowest_optical_vibration_at_Γ_in_cm⁻¹": 295, "highest_vibration_at_Γ_without_the_longitudinal_shift_in_cm⁻¹": 3639, "highest_vibration_at_Γ_with_the_longitudinal_shift_in_cm⁻¹": 3677}, "notes_on_the_results": {"notes": ["Electronic permittivity ε∞, with the ions held: 2.79 in the plane of a and b and 2.76 along c, with a mean of 2.78. Well below the gap and above the vibrations, the mean gives a refractive index of 1.668, and the birefringence is 0.009, with the lower index for a field along c.", "Born charges in e, as means over directions: Mg +2.03, O −1.50, H +0.49.", "Static permittivity, with the ions free and the cell held: 12.5 in the plane of a and b and 4.53 along c, with a mean of 9.83. Of the 7.05 that the ions add to the mean, 5.45 comes from the vibration at 355 cm⁻¹ (kinetic energy 87% H and 11% O), 1.01 from that at 387 cm⁻¹ (57% Mg and 34% O) and 0.57 from that at 485 cm⁻¹ (58% Mg and 40% O). The polar vibrations' mean frequency, weighted by what each adds and taken over inverse squares, is 367 cm⁻¹.", "Optical vibrations at Γ, without the longitudinal shift, in cm⁻¹: 295 (×2), 355* (×2), 387* (×2), 470, 485*, 917 (×2), 3565, 3639*. Those marked * are infrared-active. The lowest one's kinetic energy is 99% O, and the highest one's 95% H. With the field that a long polar wave brings, the highest frequency in any direction is 3677 cm⁻¹."]}, "run_times": {"this_calculation": ["Our DFT code, LDA DFPT Γ-point phonons, permittivity and Born charges with their ground state (5 atoms, 288 k-points, 288-point k-mesh for the field's response in a reduced basis): 36 s on 4 vCPUs (Intel Xeon)."]}}